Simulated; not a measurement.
{"formula": "Th6Mg23", "space_group": "Fm-3m", "property": "plasma frequency and Fermi velocity", "method": {"name": "r²SCAN", "program": "The DFT code and BoltzTraP2 26.3.1", "known_error": "In our tests on 28 metals, its plasma frequencies missed the measured ones by 13% in the median and were mostly too high, most of all in the magnets Fe and FeSn, at 1.7 and 2.6 times the measured."}, "notes": ["BoltzTraP2 interpolated the bands from 195 irreducible k-points. The sums over the Fermi surface are at 300 K, without spin–orbit coupling. The plasma frequency is Drude's, unscreened. All electrons are taken to have one mean free path λ, which isn't calculated. Correlations that make electrons heavier are left out."], "values": {"plasma_frequency_eV": 2.07, "rms_fermi_velocity_1e5_m_per_s": 2.27, "resistivity_times_mean_free_path_1e-16_ohm_m2": 29.7}, "structure": {"cell": {"a": 14.291}, "sites": [["Th", "24e", 0.3142, 0, 0], ["Mg", "4a", 0, 0, 0], ["Mg", "24d", 0, 0.25, 0.25], ["Mg", "32f", 0.1199, 0.1199, 0.1199], ["Mg", "32f", 0.3292, 0.3292, 0.3292]], "relaxed_in": "r²SCAN", "starting_structure": "a calculated one from the Materials Project"}, "ground_state": {"method": "r²SCAN", "program": "dft", "energy_above_hull_meV_per_atom": 0, "magnetic_order": "none"}, "notes_on_the_results": {"notes": ["On their own k-mesh, these sums have 0.80 states per eV and atom at the Fermi level."]}, "run_times": {"this_property": ["r²SCAN single point with band energies, 9 runs (29 atoms, 4×4×4 k-mesh): from 11 s (bands at 10 k-points) to 90 s (bands at 320 k-points) on 16 vCPUs (AMD EPYC), summing to 7.7 min.", "BoltzTraP2, band interpolation and Boltzmann transport, 5 runs (29 atoms, 14 bands): from 3 s (10 irreducible k-points) to 6 s (195 irreducible k-points) on 4 vCPUs (AMD EPYC), summing to 21 s.", "Together these used 2.1 vCPU-hours."]}}